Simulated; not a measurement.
{"formula": "CoPt5Bi", "space_group": "P4/mmm", "property": "Bader charges", "method": {"name": "r²SCAN, with Bader's analysis of the density", "program": "our DFT code", "known_error": "In our tests on over 100 crystals, our DFT code's and VASP's mean charges of an element differed by 0.01 e in the median, and by about 0.3 e at most, in perchlorates, where our DFT code's match a calculation with all the electrons."}, "notes": ["Sites are numbered by element in the order of the structure's list, and are given only where an element's atoms differ by 0.05 e or more.", "A Bader charge is not an oxidation state: in a salt it's usually smaller, and in an alloy it also counts how the atoms share the space.", "Our own script averages the atoms' charges, and gives any maximum of the density on a bond between two like atoms of a non-metal or metalloid to those atoms.", "Electrons between the atoms, as in an electride, count as an atom's unless the density has a maximum there.", "The values leave out spin–orbit coupling.", "The remaining notes are on the crystal's structure and ground state.", "r²SCAN puts the magnetic metals Cr, Fe and Co too low in energy beside many of their compounds, so one that has been made can seem unstable, most of all where that element is among its competing phases.", "r²SCAN can give a metal moments that are too large, or that the real one lacks, and can choose the wrong order."], "structure": {"cell": {"a": 3.896, "c": 7.97}, "sites": [["Co", "1a", 0, 0, 0], ["Pt", "1c", 0.5, 0.5, 0], ["Pt", "4i", 0, 0.5, 0.2398], ["Bi", "1d", 0.5, 0.5, 0.5]], "relaxed_in": "r²SCAN", "starting_structure": "a calculated one from the Alexandria database"}, "values": {"mean_charges_e": {"Co": 0.82, "Pt": -0.32, "Bi": 0.78}, "charges_of_unlike_sites_e": {"Pt1": -0.2, "Pt2": -0.35}, "mean_basin_volumes_Å3": {"Co": 9.7, "Pt": 18.0, "Bi": 21.2}}, "ground_state": {"method": "r²SCAN", "program": "our DFT code", "energy_above_hull_meV_per_atom": 67, "magnetic_order": "antiferromagnetic"}, "run_times": {"this_property": ["Our DFT code, r²SCAN single point with Bader charges (14 atoms, 400 k-points, spin-polarised): 41 s on 16 vCPUs (Intel Xeon)."]}}